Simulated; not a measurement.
{"series": "Permittivity and gap: perovskite ATiO₃ with 3 Ca for A in 8 formula units, with its cations in a quasi-random order, stress-free", "what_changes": "A", "about": "These values are gathered from the members' own records, and the series may have further members that aren't given here. A pair of members is compared in the methods that have both. The methods disagree on it if two put it in opposite orders, each by more than any stated margin, and it's otherwise too close to tell if one is within that margin. Signs are counted likewise. A percentage is null where the mean size is within the margin. Agreement between methods doesn't show that they're right.", "quantities": [{"quantity": "1000 over the mean static permittivity", "methods_and_checks": [{"for": ["Ba"], "about": "DFT in VASP at 0 K, in small ordered cells, from structures that the learned potential PET-MAD proposed. Each functional has its own relaxations. A ferroelectric cell's permittivity is that of one frozen domain. So a dopant or strain that makes it more polar can lower it here, and yet raise it at room temperature, by bringing the Curie point nearer. No such permittivity has a check against measurements. Of the checks against measurements that bear on such cells, r²SCAN+rVV10 passed 2 and missed 3, as the members' records say. It missed the check of changes with doping and alloying. A doped cell is one arrangement in one shape of cell, either of which can decide the sign of a change."}, {"for": ["Sr"], "about": "DFT in VASP at 0 K, in small ordered cells, from structures that the learned potential PET-MAD proposed. Each functional has its own relaxations. A ferroelectric cell's permittivity is that of one frozen domain. So a dopant or strain that makes it more polar can lower it here, and yet raise it at room temperature, by bringing the Curie point nearer. No such permittivity has a check against measurements. Of the checks against measurements that bear on such cells, r²SCAN+rVV10 passed 2 and missed 3, as the members' records say. It missed the check of changes with doping and alloying. A doped cell is one arrangement in one shape of cell, either of which can decide the sign of a change. Undoped SrTiO₃ is slightly ferroelectric here in r²SCAN+rVV10 and PBEsol, but not in the LDA, so a change that undoes this can raise its permittivity. The real crystal isn't polar even when cold, because of its ions' quantum motion, which is left out here."}], "members": [{"member": "Ba", "note": "As the cell repeats, its added Ca atoms form endless sheets of sites under 4 Å apart. By formal charges, its ions' shifts give a polarisation in µC/cm² of 32.5 in r²SCAN+rVV10, 35.8 in PBEsol and 30.7 in the LDA. Its own record lists a doubt.", "r²SCAN+rVV10": 7.2, "PBEsol": 8.7, "LDA": 8.1}, {"member": "Sr", "note": "As the cell repeats, its added Ca atoms form endless sheets of sites under 4 Å apart. Its own record lists a doubt."}]}, {"quantity": "the permittivity between fields of ±1 MV/cm along the most polarisable axis", "methods_and_checks": ["DFT in VASP at 0 K, in small ordered cells, from structures that the learned potential PET-MAD proposed. Each functional has its own relaxations. Of the checks against measurements that bear on such cells, r²SCAN+rVV10 passed none and missed 1, as the members' records say. A doped cell is one arrangement in one shape of cell, either of which can decide the sign of a change."], "members": [{"member": "Ba", "note": "As the cell repeats, its added Ca atoms form endless sheets of sites under 4 Å apart. Its own record lists a doubt.", "r²SCAN+rVV10": 144.0, "PBEsol": 131.0, "LDA": 135.0}, {"member": "Sr", "note": "As the cell repeats, its added Ca atoms form endless sheets of sites under 4 Å apart. Its own record lists a doubt."}]}, {"quantity": "the gap, in eV", "methods_and_checks": ["DFT in VASP at 0 K, in small ordered cells, from structures that the learned potential PET-MAD proposed. Each functional has its own relaxations, but for the hybrids and any G₀W₀, which are on the r²SCAN+rVV10 structures. Of the checks against measurements that bear on such cells, HSE06 passed 1 and missed none, as the members' records say. A doped cell is one arrangement in one shape of cell, either of which can decide the sign of a change."], "members": [{"member": "Ba", "note": "As the cell repeats, its added Ca atoms form endless sheets of sites under 4 Å apart. Its own record lists a doubt.", "r²SCAN+rVV10": 2.33, "PBEsol": 1.94, "LDA": 1.91, "HSE06": 3.46, "dielectric-dependent hybrid": 3.46}, {"member": "Sr", "note": "As the cell repeats, its added Ca atoms form endless sheets of sites under 4 Å apart. Its own record lists a doubt.", "r²SCAN+rVV10": 2.59, "PBEsol": 2.23, "LDA": 2.21, "HSE06": 3.73, "dielectric-dependent hybrid": 3.66}], "agreement": {"margin": 0.02, "all methods": {"on_each_member's_sign": {"agree": 2, "disagree": 0}, "on_each_pair's_order": {"agree": 1, "disagree": 0}}, "PBEsol against r²SCAN+rVV10": {"on_each_member's_sign": {"agree": 2, "disagree": 0}, "on_each_pair's_order": {"agree": 1, "disagree": 0}, "mean_difference": -0.375, "mean_absolute_difference_as_percent_of_the_mean_size": 15.2}, "LDA against r²SCAN+rVV10": {"on_each_member's_sign": {"agree": 2, "disagree": 0}, "on_each_pair's_order": {"agree": 1, "disagree": 0}, "mean_difference": -0.4, "mean_absolute_difference_as_percent_of_the_mean_size": 16.3, "mean_absolute_difference_in_changes_between_members_as_percent_of_their_mean_size": 15.4}, "HSE06 against r²SCAN+rVV10": {"on_each_member's_sign": {"agree": 2, "disagree": 0}, "on_each_pair's_order": {"agree": 1, "disagree": 0}, "mean_difference": 1.14, "mean_absolute_difference_as_percent_of_the_mean_size": 46.1}, "dielectric-dependent hybrid against r²SCAN+rVV10": {"on_each_member's_sign": {"agree": 2, "disagree": 0}, "on_each_pair's_order": {"agree": 1, "disagree": 0}, "mean_difference": 1.1, "mean_absolute_difference_as_percent_of_the_mean_size": 44.7, "mean_absolute_difference_in_changes_between_members_as_percent_of_their_mean_size": 23.1}}}]}